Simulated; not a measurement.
{"formula": "Cs2AgBiBr6", "space_group": "Fm-3m", "property": "a first look at the phonon spectrum and its stability", "method": {"name": "harmonic phonons in a learned potential, starting from the crystal as relaxed in r²SCAN+rVV10", "program": "the learned potential PET-OMat", "settings": {"potential": "PET-OMat"}, "run_in": "PET-OMat", "by_quantity": ["highest phonon at Γ without LO–TO splitting: PET-OMat, harmonic, on a structure that the potential relaxed and DFT didn't"], "in_general": "The potential, and not DFT, relaxes the crystal. Force constants come from moving each atom in a supercell. A potential has no electric fields or spins, so the LO–TO splitting is missing. In PET-MAD, 14 of 217 non-magnetic crystals known at room temperature have imaginary modes, and nine in ten of the stable ones' entropies lie within 8% of measured ones (CRC Handbook; Robie and Hemingway, 1995). The potential gives the forces, and no DFT is run. Our own scripts relax the crystal, and find the force constants and frequencies at the calculated wavevectors. phonopy interpolates, and the scripts sum over its modes."}, "notes": ["Dispersion: every mode's frequency in cm⁻¹ along three lines from Γ, in the reciprocal axes of the conventional cell, up to the wave that doubles the primitive cell. A point with * is interpolated."], "caution": "Some of these results are doubtful; see the notes after them.", "values": {"has_no_imaginary_phonon_by_a_learned_potential": false, "lowest_optical_phonon_at_Γ_(negative_if_imaginary)_by_a_learned_potential_in_cm⁻¹": -21, "highest_phonon_at_Γ_without_the_LO_shift_by_a_learned_potential_in_cm⁻¹": 163, "lowest_phonon_among_the_waves_that_double_the_cell_(negative_if_imaginary)_by_a_learned_potential_in_cm⁻¹": -20, "most_imaginary_phonon_(negative_or_0_if_there_is_none)_by_a_learned_potential_in_cm⁻¹": -21, "top_of_the_phonon_spectrum_by_a_learned_potential_in_cm⁻¹": 169, "mean_phonon_frequency_by_a_learned_potential_in_cm⁻¹": null, "ratio_of_the_lowest_phonon_gap's_upper_edge_to_its_lower_(1_if_there_is_no_gap)_by_a_learned_potential": null, "zero-point_energy_by_a_learned_potential_in_meV_per_atom": null, "vibrational_entropy_at_298_K_by_a_learned_potential_in_J/(K·mol_of_atoms)": null, "harmonic_heat_capacity_at_298_K_by_a_learned_potential_in_J/(K·mol_of_atoms)": null}, "structure": {"cell": {"a": 11.236}, "sites": [["Cs", "8c", 0.25, 0.25, 0.25], ["Ag", "4a", 0, 0, 0], ["Bi", "4b", 0.5, 0.5, 0.5], ["Br", "24e", 0.2472, 0, 0]], "relaxed_in": "r²SCAN+rVV10", "starting_structure": "a calculated one from the Materials Project"}, "notes_on_the_results": {"notes": ["Harmonic phonons in the learned potential PET-OMat, which learned PBE, from moving each atom in a supercell at least 16 Å across. The potential itself relaxed the crystal, to 37.82 Å³ per atom, and every value here is for that structure, which DFT didn't relax. The potential has no electric fields, so a polar insulator's LO–TO splitting is missing, and the top of its spectrum may be too low.", "Stability: there are imaginary modes at 2 of the 3 wavevectors that were calculated. The lowest mode is 21i cm⁻¹ at Γ. It has 100% of its kinetic energy on Br. Br moves furthest. So in this potential the crystal would distort at 0 K. A potential can invent such a mode, and only DFT can settle it.", "At Γ the optical modes are at 21i (×3), 34 (×3), 34 (×3), 38 (×3), 47 (×3), 65 (×3), 84 (×3), 117 (×2), 127 (×3) and 163 cm⁻¹. The whole spectrum's top is 169 cm⁻¹.", "On the zone's boundary, where a wave doubles the cell, the lowest mode at each point is 20i cm⁻¹ at X and 11 cm⁻¹ at L.", "The following don't count as values, since they need every mode to be real. With every imaginary mode, which is 2.7% of all, taken as a real one of the same size, the sums over the zone give a mean frequency of 61 cm⁻¹, a zero-point energy of 11.3 meV per atom, and at 298 K an entropy of 61.2 and a heat capacity of 24.7 J/(K·mol of atoms). The lowest gap in the spectrum runs from 85 to 93 cm⁻¹.", "Along (ζ, 0, 0), ζ = 0: 21i (×3), 0 (×3), 34 (×3), 34 (×3), 38 (×3), 47 (×3), 65 (×3), 84 (×3), 117 (×2), 127 (×3), 163; ζ = 1/2*: 20i, 13 (×2), 18 (×2), 30, 31 (×2), 32, 34 (×2), 40, 40 (×2), 44, 49 (×2), 61 (×2), 62, 65, 66, 84 (×2), 104, 116, 126 (×2), 143, 166; ζ = 1: 20i, 25 (×2), 28 (×2), 30, 33 (×2), 34, 36 (×2), 40, 41 (×2), 44, 48 (×2), 52, 54 (×2), 68, 82, 83 (×2), 118, 126 (×2), 126, 145, 155.", "Along (ζ, ζ, 0), ζ = 0: as above; ζ = 1/2*: 11, 14, 16, 19, 25, 31, 31, 32, 33, 33, 34, 37, 41, 42, 48, 50, 56, 60, 61, 63, 64, 66, 71, 84, 94, 112, 126, 136, 152, 166; ζ = 1: 20i, 25 (×2), 28 (×2), 30, 33 (×2), 34, 36 (×2), 40, 41 (×2), 44, 48 (×2), 52, 54 (×2), 68, 82, 83 (×2), 118, 126 (×2), 126, 145, 155.", "Along (ζ, ζ, ζ), ζ = 0: as above; ζ = 1/4*: 14i, 10i (×2), 13 (×2), 29, 32 (×2), 33, 34 (×2), 35, 39, 42 (×2), 51 (×2), 58, 63 (×2), 65, 74 (×2), 82, 104 (×2), 133 (×2), 140, 168; ζ = 1/2: 11 (×2), 16, 21 (×2), 29, 30, 32 (×2), 33 (×2), 36, 46 (×2), 47, 56 (×2), 59 (×2), 63, 64 (×2), 72, 76, 94 (×2), 135 (×2), 159, 167."], "on_the_method": {"caveats": ["Stability: there are imaginary modes at 2 of the 3 wavevectors that were calculated.", "The following don't count as values, since they need every mode to be real. With every imaginary mode, which is 2.7% of all, taken as a real one of the same size, the sums over the zone give a mean frequency of 61 cm⁻¹, a zero-point energy of 11.3 meV per atom, and at 298 K an entropy of 61.2 and a heat capacity of 24.7 J/(K·mol of atoms)."]}}, "run_times": {"this_calculation": ["The learned potential PET-OMat, relaxation, and finite-displacement phonons in a supercell (80 atoms, 60 displacements): 18 s on 4 vCPUs (AMD EPYC).", "phonopy, phonon spectrum and thermal properties from given force constants (10 atoms): 2 s on 4 vCPUs (AMD EPYC).", "phonopy, phonon dispersion from given force constants (10 atoms): 1 s on 4 vCPUs (AMD EPYC).", "Together these used 84 vCPU-seconds."]}}